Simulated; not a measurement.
{"formula": "Mg3Al2Si3O12", "space_group": "Ia-3d", "property": "point defect", "of": {"defect": "Si vacancy"}, "method": {"name": "r²SCAN supercell at one k-point, searched from several starting structures in PBEsol, corrected for its size, and set against HSE06's band edges", "program": "VASP 6.6.1, with our DFT code for the band edges and the permittivity, and pydefect 0.10.1 for the correction", "known_error": "This sort of defect wasn't checked systematically, but donors' levels deeper than 0.1 eV were 0.4 eV from measured ones on average, and anion vacancies' 0.6 eV, and localised holes were up to 0.8 eV too deep; formation energies were 0.5 eV off for Schottky and Frenkel pairs, nearly all in halides, and a like calculation of neutral oxygen vacancies was 0.8 eV off."}, "notes": ["At a charge of −2 or above, the vacancy's holes can bond the anions around it in many ways. So further starting structures brought those anions together, or moved one towards the empty site. The most promising new structures, if any, were also relaxed in r²SCAN, and count where it finds them clearly lower. A still lower one isn't ruled out.", "The remaining notes are on the crystal's structure and ground state.", "The gap in r²SCAN is typically 20 to 30% too narrow, by our tests."], "caution": "Some of these results are doubtful; see the notes after them.", "values": {"host_band_gap_eV": 7.05, "stable_charges": [2, 1, 0, -2, -3, -4], "further_charges_may_be_stable": true, "transition_levels": [{"charges": "+2/+1", "above_valence_band_eV": 1.87, "below_conduction_band_eV": 5.18}, {"charges": "+1/0", "above_valence_band_eV": 2.48, "below_conduction_band_eV": 4.57}, {"charges": "0/-2", "above_valence_band_eV": 3.11, "below_conduction_band_eV": 3.95}, {"charges": "-2/-3", "above_valence_band_eV": null, "below_conduction_band_eV": null}, {"charges": "-3/-4", "above_valence_band_eV": 4.2, "below_conduction_band_eV": 2.85, "kind": "hole localised at the defect"}], "formation_energy_with_fermi_level_at_valence_band_top_eV": {"+2": 2.11, "+1": 3.98, "0": 6.46, "-1": 9.76, "-2": 12.68, "-3": 15.92, "-4": 20.12}, "formation_energy_with_fermi_level_in_mid_gap_eV": 5.34, "growth_for_these_energies": {"favours_the_defect": "most", "chemical_potentials_from_elements_at_0_K_eV": {"Si": -6.91}, "in_equilibrium_with": ["the phases into which the crystal would decompose, in its place", "O₂ gas at 1000 K and 1 bar", "solid MgAl₂O₄ from the Materials Project", "solid Al₂SiO₅ from the Materials Project", "solid MgSiO₃ from the Materials Project"]}, "opposite_growth": {"chemical_potentials_from_elements_at_0_K_eV": {"Si": 0.0}, "in_equilibrium_with": ["the phases into which the crystal would decompose, in its place", "elemental Si"], "adds_to_formation_energy_eV": 6.91}, "unpaired_electrons": {"+2": 0, "+1": 1, "0": 0, "-2": 2, "-3": 1, "-4": 0}, "capture_of_a_carrier": {"charge_before": 0, "captures": "electron", "zero_phonon_line_eV": 3.76, "relaxation_energy_eV": 3.72, "mean_phonon_energy_meV": 68, "huang_rhys_factor": 54.7, "classical_barrier_to_nonradiative_capture_eV": 0.0, "emission_peak_if_radiative_eV": null, "emission_width_at_300_K_eV": null}}, "structure": {"cell": {"a": 11.449}, "sites": [["Mg", "24c", 0.125, 0, 0.25], ["Al", "16a", 0, 0, 0], ["Si", "24d", 0.375, 0, 0.25], ["O", "96h", 0.033, 0.5506, 0.3467]], "relaxed_in": "r²SCAN", "starting_structure": "a measured one from the Crystallography Open Database"}, "ground_state": {"method": "r²SCAN", "program": "our DFT code", "energy_above_hull_meV_per_atom": 17, "magnetic_order": "none"}, "notes_on_the_results": {"notes": ["Charges from +4 to −4 were calculated, in a supercell of 80 atoms whose images lie 9.9 Å apart. There, at one mean-value k-point, away from Γ, VASP relaxed 69 defect structures with PBEsol, and then, with r²SCAN, the best at each charge that the defect held. A relaxation stops, often at its first step in the second functional, once it is predicted to gain under 4 meV more in the first or 8 meV in the second, and that gain is counted. One that runs out of steps may have up to 50 meV left. The size correction (after Kumagai and Oba) uses a static permittivity of 13.1.", "Aligned by the mean electrostatic potential, HSE06's valence-band top lies 0.89 eV below r²SCAN's, and its conduction-band bottom 0.14 eV above r²SCAN's, whose gap is 6.03 eV with the supercell's settings. Unless it is said below, a deep level stays put while those edges move, so its depth changes by that edge's shift.", "The level (0/−2) takes more than one electron at once (negative U), and there the charge −1 lies 0.19 eV higher. The level (−2/−3) isn't settled, since if the localised hole comes out too deep, it comes out too near the valence band. The crossing (−2/−4) doesn't depend on that, and lies 3.72 eV above the valence-band top. At the level (−3/−4) the hole is localised on a single O (one with 1 Al and 2 Mg neighbours). Its energy is taken from the orbital that it empties, in the distorted cell with that orbital filled, since r²SCAN would spread it out, and moves with the valence-band top from r²SCAN to HSE06.", "At a charge of −4, one Si atom nearby moves 1.8 Å, to lie between two empty sites, and then has 6 O at 1.81 to 1.84 Å. At a charge of −2, with two unpaired electrons and 87% of the atoms' spin on four O, its 4 nearest O (at first 1.63 Å away) move about 0.25 Å outwards. At a charge of 0, one O atom nearby moves 1.5 Å, into the empty site, and then has 2 O at 1.45 to 1.48 Å. At a charge of +1, with one unpaired electron and 83% of the atoms' spin on two O, one O atom nearby moves 1.6 Å, into the empty site, and then has 2 O at 1.42 to 1.46 Å. At a charge of +2, one O atom nearby moves 1.3 Å towards the site, and then has 2 O at 1.40 to 1.45 Å, while one other O atom moves 1.2 Å towards the site, and 4 atoms have between them formed 3 O–O bonds of 1.40 to 1.45 Å. At a charge of −3 the defect has the localised hole. 85% of its orbital is on one O. The O's bond to Al, of 1.75 Å, lengthens by 0.13 Å, and its 2 bonds to Mg, of 1.90 to 1.95 Å, lengthen by between 0.11 and 0.14 Å. Farther out, one Mg at 4.93 Å moves most, by 0.36 Å outwards.", "These energies put the crystal 17 meV per atom above its competing phases of other formulas, which is within the functional's error, so it is taken as level with them, which narrows the chemical potentials' range or fixes them.", "At a charge of 0 the defect can capture an electron from the conduction-band bottom, which frees 3.76 eV. The atoms then move, by 4.7 amu^½ Å in mass-weighted distance, and give 3.72 eV to phonons, so the emission peaks at 0.04 eV. Of that relaxation, 0.53 eV is the correction for the cell's size, mostly for the ions' polarisation beyond it. The motion and its forces are only those within the cell. By the forces that set off that motion, the phonons' mean energy is 68 meV, and so the Huang–Rhys factor is 55. That makes the band 1.18 eV wide at half its height in the cold, and 1.27 eV at 300 K. The two states' parabolas cross 0.00 eV up, which is the classical barrier to capture without light. Any error in HSE06's gap passes into these energies. This capture is at the level (0/−1), 3.30 eV above the valence-band top and 3.76 eV below the conduction-band bottom. That isn't among the levels above, since the state at a charge of −1 misses being stable by 0.19 eV where it comes nearest. In that state, with one unpaired electron and 92% of the atoms' spin on three O, one O atom nearby moves 1.2 Å, and then has 1 O at 1.40 Å. Stiff modes rule the phonons' mean energy, so the Huang–Rhys factor is a lower bound. By these energies so much of what the capture frees goes to phonons that it would hardly give light, so its peak and width are only for information. In our tests in GaN, this method's emission peaks were 0.15 to 0.9 eV too low.", "At a charge of +4, but for the move of the valence-band top to HSE06's, holes are bound hardly more deeply than in the perfect crystal, if at all, and may lie on the host. So that charge isn't counted. With the Fermi level at the conduction-band bottom, Al on Si's site and a distant vacancy of Al together cost 3.5 eV less, so there this vacancy may turn into such a pair. By this method a hole also traps itself in the perfect crystal, by 1.09 eV, so no more than the rest of its depth binds it to the defect. Whether a charge more positive than +2 is stable isn't known, since that turns on an energy that this method can't give.", "These numbers aren't settled, and are only for information. With the Fermi level at the valence-band top, the formation energy came out at 1.04 eV at a charge of +4 and 1.59 eV at +3. Counted from the valence-band top, the runs put the level (+4/+2) at 0.54 eV and the level (−2/−3) at 3.24 eV.", "O₂ is taken as no richer than at 1000 K and 1 bar, and all else is at 0 K. With the Fermi level less than 2.02 eV below the conduction-band bottom its energy is below zero, so it would form until it had pushed the Fermi level back.", "The size correction reaches 3.4 eV, so the energy at a charge of −4 is less sure. The charge −3 may not be stable, since its hole moves with a band edge that may lie far beyond HSE06's. Each charge's spin was chosen at a k-point that splits degenerate levels, and in PBEsol unless another came close there, so a higher one may be the true one. Only the nearest neighbours are listed, so longer bonds may be left out. HSE06 often makes so wide a gap too narrow, by a few tenths of an eV or, in the widest, by over 2 eV, so levels may lie further from one edge or both than is given, and one just inside the true gap may be missed. The edges' error also passes into the formation energies of charged states, and of those with a shallow or localised carrier."]}, "run_times": {"this_property": ["Our DFT code, r²SCAN single point (80 atoms, 3×3×3 k-mesh): 8 s on 16 vCPUs (AMD EPYC).", "Our DFT code, HSE06 single point (80 atoms, 2×2×2 k-mesh): 2.9 min on 16 vCPUs (AMD EPYC).", "Our DFT code, r²SCAN single point with band energies (80 atoms, 3×3×3 k-mesh, bands at 4 k-points): 12 s on 16 vCPUs (AMD EPYC).", "Our DFT code, r²SCAN DFPT Γ-point phonons, permittivity and Born charges with their ground state (80 atoms, 3×3×3 k-mesh, further k-points of its own for the field's response): 2.5 min on 16 vCPUs (AMD EPYC).", "pydefect, finite-size charge corrections, 80 runs: 2 to 4 s each on 4 vCPUs, summing to 3.5 min.", "Its runs, timed or not, include those on the perfect crystal, and any on an element, but not those behind its hull of competing phases."]}}